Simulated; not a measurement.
{"material": "amorphous Si₈₅Ba₁₅ oxynitride with 52% N", "nominal_atomic_percent": {"Ba": 6.08, "N": 30.93, "O": 28.55, "Si": 34.44}, "how_its_cells_were_made": "The learned potential PET-MAD-S 1.6 cooled 6 melts of about 99 atoms (starting temperature 3700 to 4000 K) at 81 to 88 K/ps, with its pressure corrected to DFT's, to 45% of their starting temperature, and then to 300 K in a few ps. VASP, in r²SCAN+rVV10 without spin, then relaxed each glass's atoms and volume at 0 K. Springs kept the hot anions from pairing. So fast a quench leaves more disorder than a real glass has, and the composition may really crystallise or unmix.", "cell": "Number 2 of 6. One cell's values scatter about the glass's.", "atoms_in_the_cell": {"Ba": 6, "N": 30, "O": 27, "Si": 33}, "structure": {"method": "A learned potential's quench, last relaxed in r²SCAN+rVV10 by our DFT code.", "cubic_cell_side_angstrom": 11.109, "positions_angstrom": {"Ba": [[1.79, 10.01, 3.39], [4.16, 9.59, 6.48], [1.11, 7.33, 5.99], [9.9, 3.64, 1.14], [1.09, 6.93, 1.18], [8.37, 3.0, 6.49]], "N": [[10.51, 3.14, 8.32], [8.04, 5.02, 8.54], [6.51, 0.14, 6.07], [8.04, 8.15, 10.45], [8.45, 9.1, 4.82], [5.43, 9.17, 0.2], [0.4, 1.11, 5.34], [3.49, 5.72, 9.45], [10.33, 10.52, 3.16], [4.59, 0.2, 9.16], [4.87, 2.21, 7.0], [2.46, 3.12, 1.43], [0.28, 0.43, 8.12], [4.76, 7.12, 2.33], [6.36, 2.66, 4.58], [9.46, 0.85, 9.58], [6.87, 6.61, 0.71], [8.59, 0.96, 4.54], [7.68, 6.05, 5.85], [0.6, 1.99, 10.68], [6.93, 9.97, 8.87], [8.75, 10.88, 7.07], [6.85, 0.62, 10.95], [7.78, 2.35, 2.08], [4.21, 3.34, 3.14], [3.1, 3.26, 9.77], [7.78, 2.97, 10.61], [4.96, 5.5, 4.65], [2.46, 5.65, 3.11], [8.26, 7.81, 7.52]], "O": [[2.62, 0.97, 7.28], [1.53, 9.94, 6.14], [9.68, 6.24, 0.79], [3.23, 7.78, 4.61], [1.86, 3.19, 4.14], [11.08, 3.89, 5.77], [3.92, 0.79, 2.07], [10.89, 7.99, 3.7], [4.63, 9.63, 2.95], [1.2, 4.67, 10.55], [3.3, 7.73, 7.76], [10.54, 2.39, 3.52], [4.36, 0.63, 4.63], [6.4, 4.79, 2.63], [5.21, 5.95, 7.29], [1.43, 4.95, 7.78], [6.08, 7.91, 5.68], [6.44, 0.34, 3.1], [2.81, 8.77, 1.32], [10.13, 5.72, 7.17], [8.77, 8.36, 2.09], [9.85, 9.33, 8.94], [5.67, 4.11, 9.48], [5.23, 2.53, 0.72], [4.66, 5.04, 0.62], [7.19, 1.55, 8.39], [5.58, 7.32, 9.37]], "Si": [[3.77, 6.56, 3.7], [5.68, 5.87, 1.63], [2.18, 4.73, 9.21], [8.12, 10.7, 5.47], [7.14, 0.06, 7.68], [7.74, 7.87, 5.84], [8.29, 8.8, 8.94], [7.37, 1.65, 3.49], [11.05, 4.34, 7.38], [5.42, 1.52, 5.63], [0.5, 2.71, 4.77], [8.52, 6.11, 7.42], [1.8, 3.04, 10.96], [9.9, 10.83, 8.35], [7.24, 4.2, 9.61], [5.54, 4.07, 3.84], [10.92, 1.78, 9.22], [4.33, 4.46, 10.27], [5.89, 6.24, 5.86], [9.64, 8.97, 3.38], [4.36, 6.77, 8.43], [6.81, 2.09, 0.76], [10.24, 0.79, 4.04], [3.99, 1.35, 8.12], [7.93, 1.39, 9.86], [8.5, 7.31, 0.82], [5.76, 10.58, 10.16], [3.99, 2.4, 1.76], [2.64, 4.02, 2.98], [4.39, 8.68, 1.59], [1.21, 0.3, 6.72], [4.88, 0.08, 3.17], [6.36, 7.83, 10.69]]}}, "density": {"method": "The volume that VASP's r²SCAN+rVV10 gave after the learned potential's quench.", "known_error": "It was 4% from the measured density (root mean square) in 45 oxide glasses and dense films.", "g_per_cm3": 3.15}, "thermal_conductivity": {"method": "Calculated by the harmonic theory of Allen and Feldman, in r²SCAN+rVV10 without spin, by our plane-wave PAW DFT code. That relaxed the cell's atoms again at its volume, to 0.003 eV/Å, and found its force constants by perturbation theory, at 500 eV and Γ. They were interpolated to 4×4×4 wavevectors, with the long-ranged forces of the Born charges. A mode's diffusivity sums its couplings to the others by the heat flux, and we gave that sum's delta function a Gaussian's standard deviation of 1.6 meV, which is four spacings of the lower half of the modes. The modes have Bose–Einstein statistics, and the structure is frozen at every temperature. Anharmonicity, the long free paths of sound waves, any electrons' heat and a film's interfaces are left out.", "known_error": "It usually reads low, and it failed its check on films. For about 55 bulk oxide glasses at room temperature, it gave a median 0.8 of the measured value, and 0.65 to 1.1 for eight in ten. About a quarter of those were measured as diffusivities, which we multiplied by our own heat capacities. For 19 oxide and nitride films the median was 0.8 too, but that range was 0.5 to 1.6, and it predicted the changes between one laboratory's films no better than assuming none. In–Zn and In–Ga–Zn oxides read 0.45 to 0.75, and no oxide of Hf or Zr could be checked. Other temperatures are nearly unchecked, and the cold values can be much lower still, as Si₃N₄'s was at 100 K.", "cautions": ["Some of these results are doubtful; see the notes after them."], "at_300_k_w_per_m_k": 0.799, "along_x_y_and_z_at_300_k_w_per_m_k": [0.741, 0.765, 0.892], "by_temperature_w_per_m_k": {"100 K": 0.351, "150 K": 0.516, "200 K": 0.639, "250 K": 0.73, "300 K": 0.799, "400 K": 0.893, "500 K": 0.952, "600 K": 0.989}, "notes_on_the_results": {"cautions": ["In this cell, some interpolated modes away from Γ are imaginary, and are left out."]}}, "dielectric_response": {"method": "Perturbation theory in r²SCAN+rVV10 by our DFT code, on a shifted 2×2×2 mesh, with the ions' part from the harmonic modes at Γ. One soft mode can dominate that part in a cell.", "known_error": "These weren't themselves checked against measurements. In 356 oxide cells both constants were a median 2% above those of a method in VASP, whose static constant erred by about 25% against measured oxides. That one was 1.6 to 1.8 times too high for five of nine films with much La or Zr, and only 0.4 to 0.6 of the four highest measured constants, those of Nb₂O₅, SrTa₂O₆, LaLuO₃ and a bismuth borate.", "electronic_dielectric_constant": 3.12, "static_dielectric_constant": 8.27, "mean_born_charges_e": {"Ba": 2.66, "N": -2.22, "O": -1.91, "Si": 3.1}}, "run_times": ["r²SCAN+rVV10 relaxation, perturbation theory with a field and Allen–Feldman sums in our DFT code (96 atoms): 405 s on 16 vCPUs (AMD EPYC)."]}